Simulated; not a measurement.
{"series": "Ta(CH3)Cl* → TaCl* + CH3*, on the clean faces of conductors", "what_changes": "the face", "about": "These values are gathered from the members' own records, and the series may have further members that aren't given here. A pair of members is compared in the methods that have both. The methods disagree on it if two put it in opposite orders, each by more than any stated margin, and it's otherwise too close to tell if one is within that margin. Signs are counted likewise. A percentage is null where the mean size is within the margin. Agreement between methods doesn't show that they're right.", "quantities": [{"quantity": "the reaction's energy, in eV", "methods_and_checks": ["Plane-wave PAW DFT. rev-vdW-DF2 made the structures and vibrations, from starts that learned potentials proposed, and r²SCAN+rVV10, optB88-vdW and RPBE are single points on those structures. optB88-vdW is close kin to rev-vdW-DF2, so their agreement shows little, and RPBE has no dispersion, so it binds large fragments too weakly. A star marks what is adsorbed. Each fragment is alone in its cell on a clean face, where a film that grows is crowded and rough. Energies are electronic, with no zero-point energy unless they say so. Against 9 binding energies of H, O and small molecules on Ru, Rh and Ir, derived from measurements, the mean absolute error was 0.33 eV (29% of the mean size) in rev-vdW-DF2, 0.49 (43%) in r²SCAN+rVV10, 0.33 (29%) in optB88-vdW and 0.29 (25%) in RPBE. In rev-vdW-DF2, all of them were too strong. RPBE's error is mostly that of NH₃ and two alkanes, which it binds too weakly or not at all. In rev-vdW-DF2, 7 differences between them of over 0.2 eV (0.61 on average) were 25% off, and 100% had the right sign. So rev-vdW-DF2 missed our pass mark (0.2 eV and 25%, with differences under 50% off and 85% right in sign). Trends between faces are barely tested. No measured case had a halogen, a precursor or a large ligand, or was on Mo or a compound. In all 26 whole reactions that were checked against tabulated enthalpies (of metal halides, carbonyls and RuO₄), all four methods put the way from the gaseous precursor to the film too far uphill, by a mean 1.6 to 1.9 eV a molecule (47% to 57% of the mean size). Their spread doesn't show this error, and how it's shared among the steps is unknown."], "members": [{"member": "Al₃Ta(110)", "rev-vdW-DF2": 0.38, "r²SCAN+rVV10": 0.38, "optB88-vdW": 0.32, "RPBE": 0.17}, {"member": "TaSi₂(10-12)", "rev-vdW-DF2": -0.47, "r²SCAN+rVV10": -0.57, "optB88-vdW": -0.45, "RPBE": -0.51}, {"member": "ε-TaN(10-11)", "rev-vdW-DF2": 0.09, "r²SCAN+rVV10": 0.06, "optB88-vdW": 0.02, "RPBE": -0.03}], "agreement": {"margin": 0.05, "all methods but RPBE": {"on_each_member's_sign": {"agree": 2, "disagree": 0, "too_close_to_tell": 1}, "on_each_pair's_order": {"agree": 3, "disagree": 0}}, "all methods": {"on_each_member's_sign": {"agree": 2, "disagree": 0, "too_close_to_tell": 1}, "on_each_pair's_order": {"agree": 3, "disagree": 0}}, "r²SCAN+rVV10 against rev-vdW-DF2": {"on_each_member's_sign": {"agree": 3, "disagree": 0}, "on_each_pair's_order": {"agree": 3, "disagree": 0}, "mean_difference": -0.0433, "mean_absolute_difference_as_percent_of_the_mean_size": 13.8, "mean_absolute_difference_in_changes_between_members_as_percent_of_their_mean_size": 11.8}, "optB88-vdW against rev-vdW-DF2": {"on_each_member's_sign": {"agree": 2, "disagree": 0, "too_close_to_tell": 1}, "on_each_pair's_order": {"agree": 3, "disagree": 0}, "mean_difference": -0.0367, "mean_absolute_difference_as_percent_of_the_mean_size": 16.0, "mean_absolute_difference_in_changes_between_members_as_percent_of_their_mean_size": 10.6}, "RPBE against rev-vdW-DF2": {"on_each_member's_sign": {"agree": 2, "disagree": 0, "too_close_to_tell": 1}, "on_each_pair's_order": {"agree": 3, "disagree": 0}, "mean_difference": -0.123, "mean_absolute_difference_as_percent_of_the_mean_size": 39.4, "mean_absolute_difference_in_changes_between_members_as_percent_of_their_mean_size": 20.0}}}, {"quantity": "the barrier, as the rise from the reactants to the highest of them, the top and the products, in eV", "methods_and_checks": ["Plane-wave PAW DFT. rev-vdW-DF2 made the structures and vibrations, from starts that learned potentials proposed, and r²SCAN+rVV10, optB88-vdW and RPBE are single points on those structures. optB88-vdW is close kin to rev-vdW-DF2, so their agreement shows little, and RPBE has no dispersion, so it binds large fragments too weakly. A star marks what is adsorbed. Each fragment is alone in its cell on a clean face, where a film that grows is crowded and rough. Energies are electronic, with no zero-point energy unless they say so. Against 15 barriers of small molecules on Ru, Rh, Ir and NiAl, derived from measurements (three are those of functionals that match molecular beams, one of them RPBE), the mean absolute error was 0.41 eV (46% of the mean size) in rev-vdW-DF2, 0.50 (55%) in r²SCAN+rVV10, 0.35 (39%) in optB88-vdW and 0.16 (18%) in RPBE. On average rev-vdW-DF2 put the 7 from the gas 0.56 eV (77%) too low, the 5 splittings on the surface 0.29 eV (31%) too low and the 3 recombinations 0.28 eV (22%) too high. In rev-vdW-DF2, 29 differences between them of over 0.2 eV (0.87 on average) were 58% off, and 86% had the right sign. So rev-vdW-DF2 missed our pass mark (0.2 eV and 25%, with differences under 50% off and 85% right in sign). RPBE met it. Trends between faces are barely tested. No measured case had a halogen, a precursor or a large ligand, or was on Mo or a silicide. In all 26 whole reactions that were checked against tabulated enthalpies (of metal halides, carbonyls and RuO₄), all four methods put the way from the gaseous precursor to the film too far uphill, by a mean 1.6 to 1.9 eV a molecule (47% to 57% of the mean size). Their spread doesn't show this error, and how it's shared among the steps is unknown."], "members": [{"member": "Al₃Ta(110)", "note": "On a rigid slab the saddle has no imaginary mode, so its lowest one is left out of the rates.", "rev-vdW-DF2": 0.78, "r²SCAN+rVV10": 0.81, "optB88-vdW": 0.75, "RPBE": 0.77}, {"member": "TaSi₂(10-12)", "rev-vdW-DF2": 0.51, "r²SCAN+rVV10": 0.61, "optB88-vdW": 0.48, "RPBE": 0.43}, {"member": "ε-TaN(10-11)", "rev-vdW-DF2": 0.63, "r²SCAN+rVV10": 0.59, "optB88-vdW": 0.6, "RPBE": 0.69}], "agreement": {"margin": 0.05, "all methods but RPBE": {"on_each_member's_sign": {"agree": 3, "disagree": 0}, "on_each_pair's_order": {"agree": 2, "disagree": 0, "too_close_to_tell": 1}}, "all methods": {"on_each_member's_sign": {"agree": 3, "disagree": 0}, "on_each_pair's_order": {"agree": 2, "disagree": 0, "too_close_to_tell": 1}}, "r²SCAN+rVV10 against rev-vdW-DF2": {"on_each_member's_sign": {"agree": 3, "disagree": 0}, "on_each_pair's_order": {"agree": 2, "disagree": 0, "too_close_to_tell": 1}, "mean_difference": 0.03, "mean_absolute_difference_as_percent_of_the_mean_size": 8.9, "mean_absolute_difference_in_changes_between_members_as_percent_of_their_mean_size": 51.9}, "optB88-vdW against rev-vdW-DF2": {"on_each_member's_sign": {"agree": 3, "disagree": 0}, "on_each_pair's_order": {"agree": 3, "disagree": 0}, "mean_difference": -0.03, "mean_absolute_difference_as_percent_of_the_mean_size": 4.7, "mean_absolute_difference_in_changes_between_members_as_percent_of_their_mean_size": 0.0}, "RPBE against rev-vdW-DF2": {"on_each_member's_sign": {"agree": 3, "disagree": 0}, "on_each_pair's_order": {"agree": 3, "disagree": 0}, "mean_difference": -0.01, "mean_absolute_difference_as_percent_of_the_mean_size": 7.8, "mean_absolute_difference_in_changes_between_members_as_percent_of_their_mean_size": 51.9}}}]}